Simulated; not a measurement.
{"formula": "Na6MgBr6Cl2", "space_group": "Fm-3m", "property": "spin–orbit splittings at the band edges", "method": {"name": "r²SCAN with spin–orbit coupling", "program": "dft", "known_error": "In our tests on 11 semiconductors with no atom heavier than tellurium, r²SCAN's split-off energies were typically 5% under the measured ones (in Carrier and Wei, arXiv:cond-mat/0403409), while its gaps are usually too narrow, and its spin splittings have had only one test against measurement (Sakano et al., arXiv:1205.3005)."}, "notes": ["The bands, and so the gap, were made self-consistent with spin–orbit coupling, with no atom moved.", "The crystal has an inversion, which with time reversal keeps every level twofold, so no band's spins are split.", "The remaining notes are on the crystal's structure and ground state.", "The gap of a halide in r²SCAN+rVV10 is typically 25 to 35% too narrow, by our tests."], "values": {"r²SCAN_gap_without_the_coupling_eV": 5.32, "r²SCAN_gap_with_the_coupling_eV": 5.17, "valence_top_at": "Γ", "conduction_bottom_at": "Γ", "valence_spin_splitting_meV": 0, "valence_spin_splitting_coefficient_α_eV_Å": 0, "conduction_spin_splitting_meV": 0, "conduction_spin_splitting_coefficient_α_eV_Å": 0}, "structure": {"cell": {"a": 11.528}, "sites": [["Na", "24d", 0, 0.25, 0.25], ["Mg", "4a", 0, 0, 0], ["Br", "24e", 0.234, 0, 0], ["Cl", "8c", 0.25, 0.25, 0.25]], "relaxed_in": "r²SCAN+rVV10", "starting_structure": "a calculated one, made by putting other elements into a structure from the Materials Project or the Crystallography Open Database and relaxing it with the learned potential PET-OMat"}, "ground_state": {"method": "r²SCAN+rVV10", "program": "dft", "energy_above_hull_meV_per_atom": 21, "magnetic_order": "none"}, "notes_on_the_results": {"notes": ["Without the coupling, the valence edge at Γ is a threefold level. With it, the second pair of levels there lies under 1 meV lower than the first, and the third 175 meV lower. The closest fit to one threefold level has a split-off energy of 175 meV. That doesn't count as a value, since without the coupling another level lies only 170 meV beyond it, and may be among those pairs.", "Without the coupling, the conduction edge isn't a threefold level that lies clear of the other bands, so it gets no split-off energy."]}, "run_times": {"this_property": ["r²SCAN single point, 2 runs (15 atoms): 6 s (5×5×5 k-mesh) and 7 s (3×3×3 k-mesh) on 4 vCPUs.", "r²SCAN single point with band energies, 2 runs (15 atoms, 3×3×3 k-mesh): 7 s (bands at 2 k-points) and 12 s (bands at 22 k-points) on 4 vCPUs (Intel Xeon).", "r²SCAN+SOC single point with band energies (15 atoms, 3×3×3 k-mesh, with a search for the band edges over many further k-points): 9 s on 16 vCPUs (Intel Xeon).", "Together these used 4.5 vCPU-minutes."]}}